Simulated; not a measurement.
{"material": "β-Al₀.₅Ga₁.₅O₃/β-Al₀.₇₅Ga₁.₂₅O₃ on β-Ga₂O₃(001)", "family": "junctions of β-Ga₂O₃'s alloys", "design": {"substrate": "beta-Ga2O3", "face": "001", "first": "beta-Al0.5Ga1.5O3", "second": "beta-Al0.75Ga1.25O3"}, "junction": "β-Al₀.₅Ga₁.₅O₃/β-Al₀.₇₅Ga₁.₂₅O₃ on β-Ga₂O₃(001)", "structure": "β-gallia", "substrate": "β-Ga₂O₃", "face": "(001)", "method": {"program": "dft", "version": "0.2.0 for most permittivities and relaxations of superlattices", "settings": "PAW at 520 eV. Each layer is relaxed in r²SCAN as a strained bulk crystal. Its band edges are those of a dielectric-dependent hybrid, which is PBE0 with its share of exact exchange set once to the inverse of the layer's electronic permittivity in r²SCAN. r²SCAN adds the shifts from a finer k-mesh and from spin–orbit coupling. The potentials at the atoms of an r²SCAN superlattice line up the two layers, whose middles are held while the interfaces relax, and the barriers are the mean of its two interfaces'."}, "check_against_measurements": {"summary": "The barrier for electrons was compared with 10 measured junctions of β-(Al,Ga)₂O₃ on β-Ga₂O₃ (Bhuiyan et al., 2020, 2021 and 2023; Wakabayashi et al., 2018), each a valence offset from photoemission plus measured gaps, with up to 52% Al, which was rounded to eighths. Its mean error was 0.07 eV in a value and 0.12 eV in a change between two junctions, but nine of the ten come from one laboratory and are uncertain by 0.15 to 0.2 eV, and four are on (100), which isn't offered here since its calculated value depends by up to 0.2 eV on where the alloy's cell is cut. The barrier for holes, on which the type of alignment rests, failed its check, and the face's effect, alloys with In or more Al, other substrates and the gaps are unchecked.", "properties": {"barrier for electrons": {"bar": "met", "least_change_taken_as_resolved": "0.2 eV"}}, "failed": {"barrier for holes": "an error in a change of 0.133 eV, against a bar of 0.06 and 0.125 for predicting no change"}}, "warnings": "An alloy is one small ordered cell, the interfaces are undoped, and the atoms don't vibrate. Whether a layer could be grown, or would relax its strain, separate or take another structure, is untested.", "definitions": "The barrier for electrons is the second layer's conduction edge less the first's, and that for holes is the first's valence edge less the second's. Of the four methods, the last is the result, and the only one that the check against measurements speaks of. The substrate only sets the lattice in the plane. Strain is positive under tension, against a lattice that in an alloy is interpolated linearly between calculated ones.", "barriers_from_the_first_layer_into_the_second_eV": {"r²SCAN": {"electrons": 0.207, "holes": 0.028}, "HSE06": {"electrons": 0.197, "holes": 0.038}, "dielectric-dependent hybrid": {"electrons": 0.23, "holes": 0.094}, "that hybrid with spin–orbit coupling": {"electrons": 0.23, "holes": 0.094}}, "calculated_alignment": "between straddling and staggered, as one barrier is under 0.1 eV", "layers": [{"material": "β-Al₀.₅Ga₁.₅O₃", "is_an_ordered_model_of_an_alloy": true, "strains_along_the_cell_vectors_in_the_plane_percent": [0.92, 1.06], "principal_strains_in_the_plane_percent": [0.92, 1.06], "strain_along_the_growth_percent": -0.59, "mean_bonds_A": {"Al–O": 1.951, "Ga–O": 1.999, "Ga–O in tetrahedra": 1.849}, "electronic_permittivity_r2scan": 3.57, "share_of_exact_exchange": 0.28, "orbitals_of_the_edges_r2scan": {"valence": {"O 2p": 0.985, "Ga 3d": 0.01}, "conduction": {"O 2s": 0.305, "O 2p": 0.045, "Al 3s": 0.077, "Ga 4s": 0.563, "Ga 4p": 0.009}}, "gap_eV": {"r²SCAN": 3.231, "HSE06": 4.358, "dielectric-dependent hybrid": 5.39, "that hybrid with spin–orbit coupling": 5.391}, "structure_before_relaxing_A": {"symbols": ["O", "O", "O", "O", "O", "O", "O", "O", "O", "O", "O", "O", "Al", "Ga", "Al", "Ga", "Ga", "Ga", "Ga", "Ga"], "cell": [[12.254, 0.0, 0.0], [0.0, 3.039, 0.0], [-1.37286, 0.0, 5.559952]], "positions": [[1.870895, 0.0, 0.611595], [7.997895, 1.5195, 0.611595], [5.725159, 0.0, 1.428908], [11.852159, 1.5195, 1.428908], [9.534118, 0.0, 2.429699], [3.407118, 1.5195, 2.429699], [1.347022, 0.0, 3.130253], [7.474022, 1.5195, 3.130253], [5.155981, 0.0, 4.131044], [-0.971019, 1.5195, 4.131044], [9.010245, 0.0, 4.948357], [2.883245, 1.5195, 4.948357], [7.656562, 0.0, 1.745825], [1.529562, 1.5195, 1.745825], [3.224578, 0.0, 3.814127], [9.351578, 1.5195, 3.814127], [10.869704, 0.0, 1.13979], [4.742704, 1.5195, 1.13979], [0.011436, 0.0, 4.420162], [6.138436, 1.5195, 4.420162]]}, "structure_after_relaxing_A": {"symbols": ["O", "O", "O", "O", "O", "O", "O", "O", "O", "O", "O", "O", "Al", "Ga", "Al", "Ga", "Ga", "Ga", "Ga", "Ga"], "cell": [[12.254, 0.0, 0.0], [0.0, 3.039, 0.0], [-1.407166, 0.0, 5.559768]], "positions": [[1.867598, 0.0, 0.611513], [7.915842, 1.5195, 0.636175], [5.770689, 0.0, 1.440242], [11.859585, 1.5195, 1.445513], [9.446113, -0.0, 2.381361], [3.41795, 1.5195, 2.460715], [1.400721, 0.0, 3.178407], [7.428883, 1.5195, 3.099052], [5.076145, -0.0, 4.119525], [-1.012752, 1.5195, 4.114254], [8.979236, -0.0, 4.948254], [2.930992, 1.5195, 4.923593], [7.609918, -0.0, 1.73803], [1.535847, 1.5195, 1.765128], [3.236915, 0.0, 3.821738], [9.310986, 1.5195, 3.79464], [10.857076, 0.0, 1.156322], [4.765318, 1.5195, 1.150138], [-0.010243, 0.0, 4.403445], [6.081516, 1.5195, 4.40963]]}}, {"material": "β-Al₀.₇₅Ga₁.₂₅O₃", "is_an_ordered_model_of_an_alloy": true, "strains_along_the_cell_vectors_in_the_plane_percent": [1.39, 1.6], "principal_strains_in_the_plane_percent": [1.39, 1.6], "strain_along_the_growth_percent": -0.91, "mean_bonds_A": {"Al–O": 1.951, "Ga–O": 2.001, "Ga–O in tetrahedra": 1.852}, "electronic_permittivity_r2scan": 3.47, "share_of_exact_exchange": 0.288, "orbitals_of_the_edges_r2scan": {"valence": {"O 2p": 0.985, "Ga 3d": 0.01}, "conduction": {"O 2s": 0.305, "O 2p": 0.051, "Al 3s": 0.136, "Ga 4s": 0.499, "Ga 4p": 0.007}}, "gap_eV": {"r²SCAN": 3.466, "HSE06": 4.593, "dielectric-dependent hybrid": 5.713, "that hybrid with spin–orbit coupling": 5.714}, "structure_before_relaxing_A": {"symbols": ["O", "O", "O", "O", "O", "O", "O", "O", "O", "O", "O", "O", "Al", "Al", "Al", "Ga", "Ga", "Ga", "Ga", "Ga"], "cell": [[12.254, 0.0, 0.0], [0.0, 3.039, 0.0], [-1.366191, 0.0, 5.520521]], "positions": [[1.871629, 0.0, 0.607257], [7.998629, 1.5195, 0.607257], [5.726873, 0.0, 1.418774], [11.853873, 1.5195, 1.418774], [9.537033, 0.0, 2.412468], [3.410033, 1.5195, 2.412468], [1.350777, 0.0, 3.108053], [7.477777, 1.5195, 3.108053], [5.160936, 0.0, 4.101747], [-0.966064, 1.5195, 4.101747], [9.01618, 0.0, 4.913264], [2.88918, 1.5195, 4.913264], [7.658656, 0.0, 1.733444], [1.531656, 1.5195, 1.733444], [3.229153, 0.0, 3.787077], [9.356153, 1.5195, 3.787077], [10.871071, 0.0, 1.131707], [4.744071, 1.5195, 1.131707], [0.016738, 0.0, 4.388814], [6.143738, 1.5195, 4.388814]]}, "structure_after_relaxing_A": {"symbols": ["O", "O", "O", "O", "O", "O", "O", "O", "O", "O", "O", "O", "Al", "Al", "Al", "Ga", "Ga", "Ga", "Ga", "Ga"], "cell": [[12.254, 0.0, 0.0], [0.0, 3.039, 0.0], [-1.423292, 0.0, 5.519195]], "positions": [[1.825313, -0.0, 0.659228], [7.900598, 1.5195, 0.622212], [5.755457, 0.0, 1.426624], [11.926111, 1.5195, 1.457805], [9.458773, -0.0, 2.363012], [3.350921, 1.5195, 2.402538], [1.378149, 0.0, 3.118482], [7.427922, 1.5195, 3.07997], [5.038963, -0.0, 4.065921], [-1.004961, 1.5195, 4.092087], [8.993868, 0.0, 4.934544], [2.890735, 1.5195, 4.872104], [7.610368, -0.0, 1.720552], [1.530767, 1.5195, 1.757327], [3.196679, 0.0, 3.770167], [9.319588, 1.5195, 3.781582], [10.911313, 0.0, 1.178466], [4.745164, 1.5195, 1.137482], [-0.000288, 0.0, 4.392898], [6.051638, 1.5195, 4.358943]]}}], "superlattice": {"thicknesses_A": {"β-Al₀.₅Ga₁.₅O₃": 13.9, "β-Al₀.₇₅Ga₁.₂₅O₃": 13.8}, "atoms_held": [1, 4, 7, 10, 13, 16, 19, 21, 23, 25, 26, 28, 31, 34, 37, 39, 41, 44, 46, 48, 51, 53, 54, 56, 58, 60, 63, 66, 69, 72, 75, 78, 80, 82, 85, 88, 91, 93, 95, 98], "structure_before_relaxing_A": {"symbols": ["O", "O", "O", "O", "O", "O", "O", "O", "O", "O", "O", "O", "O", "O", "O", "O", "O", "O", "O", "O", "O", "O", "O", "O", "O", "O", "O", "O", "O", "O", "Al", "Al", "Al", "Ga", "Ga", "Ga", "Al", "Al", "Ga", "Ga", "Ga", "Ga", "Ga", "Ga", "Ga", "Ga", "Ga", "Ga", "Ga", "Ga", "O", "O", "O", "O", "O", "O", "O", "O", "O", "O", "O", "O", "O", "O", "O", "O", "O", "O", "O", "O", "O", "O", "O", "O", "O", "O", "O", "O", "O", "O", "Al", "Al", "Al", "Al", "Al", "Al", "Al", "Ga", "Ga", "Ga", "Ga", "Ga", "Ga", "Ga", "Ga", "Ga", "Ga", "Ga", "Ga", "Ga"], "cell": [[12.254, 0.0, 0.0], [0.0, 3.039, 0.0], [5.177855, 0.0, 27.697407]], "positions": [[1.867598, 0.0, 0.611513], [12.714432, 0.0, 6.171281], [11.307266, 0.0, 11.731049], [7.915842, 1.5195, 0.636175], [6.508676, 1.5195, 6.195943], [5.10151, 1.5195, 11.755711], [5.770689, 0.0, 1.440242], [4.363523, 0.0, 7.00001], [2.956357, 0.0, 12.559778], [11.859585, 1.5195, 1.445513], [10.452419, 1.5195, 7.005281], [9.045253, 1.5195, 12.565049], [9.446113, 0.0, 2.381361], [8.038947, 0.0, 7.941129], [6.631781, 0.0, 13.500897], [3.41795, 1.5195, 2.460715], [2.010784, 1.5195, 8.020483], [12.857618, 1.5195, 13.580251], [1.400721, 0.0, 3.178407], [12.247555, 0.0, 8.738175], [7.428883, 1.5195, 3.099052], [6.021717, 1.5195, 8.65882], [5.076145, 0.0, 4.119525], [3.668979, 0.0, 9.679293], [11.241248, 1.5195, 4.114254], [9.834082, 1.5195, 9.674022], [8.979236, 0.0, 4.948254], [7.57207, 0.0, 10.508022], [2.930992, 1.5195, 4.923593], [13.777826, 1.5195, 10.483361], [7.609918, 0.0, 1.73803], [6.202752, 0.0, 7.297798], [4.795586, 0.0, 12.857566], [1.535847, 1.5195, 1.765128], [12.382681, 1.5195, 7.324896], [10.975515, 1.5195, 12.884664], [3.236915, 0.0, 3.821738], [1.829749, 0.0, 9.381506], [9.310986, 1.5195, 3.79464], [7.90382, 1.5195, 9.354408], [10.857076, 0.0, 1.156322], [9.44991, 0.0, 6.71609], [8.042744, 0.0, 12.275858], [4.765318, 1.5195, 1.150138], [3.358152, 1.5195, 6.709906], [14.204986, 1.5195, 12.269674], [12.243757, 0.0, 4.403445], [10.836591, 0.0, 9.963213], [6.081516, 1.5195, 4.40963], [4.67435, 1.5195, 9.969398], [9.849752, 0.0, 17.318246], [8.42646, 0.0, 22.837441], [3.671037, 1.5195, 17.28123], [14.501745, 1.5195, 22.800425], [13.779896, 0.0, 18.085642], [12.356604, 0.0, 23.604837], [7.69655, 1.5195, 18.116823], [6.273258, 1.5195, 23.636018], [5.229212, 0.0, 19.02203], [16.05992, 0.0, 24.541225], [11.37536, 1.5195, 19.061556], [9.952068, 1.5195, 24.580751], [10.82588, 0.0, 14.258305], [9.402588, 0.0, 19.7775], [7.979296, 0.0, 25.296695], [4.621653, 1.5195, 14.219793], [15.452361, 1.5195, 19.738988], [14.029069, 1.5195, 25.258183], [14.486694, 0.0, 15.205744], [13.063402, 0.0, 20.724939], [11.64011, 0.0, 26.244134], [8.44277, 1.5195, 15.23191], [7.019478, 1.5195, 20.751105], [5.596186, 1.5195, 26.2703], [6.187599, 0.0, 16.074367], [4.764307, 0.0, 21.593562], [15.595015, 0.0, 27.112757], [12.338466, 1.5195, 16.011927], [10.915174, 1.5195, 21.531122], [9.491882, 1.5195, 27.050317], [15.634807, 0.0, 18.37957], [14.211515, 0.0, 23.898765], [9.555206, 1.5195, 18.416345], [8.131914, 1.5195, 23.93554], [12.64441, 0.0, 14.90999], [11.221118, 0.0, 20.429185], [9.797826, 0.0, 25.94838], [6.513319, 1.5195, 14.921405], [5.090027, 1.5195, 20.4406], [15.920735, 1.5195, 25.959795], [6.681752, 0.0, 17.837484], [5.25846, 0.0, 23.356679], [12.769603, 1.5195, 17.7965], [11.346311, 1.5195, 23.315695], [9.447443, 0.0, 15.532721], [8.024151, 0.0, 21.051916], [6.600859, 0.0, 26.571111], [3.245369, 1.5195, 15.498766], [14.076077, 1.5195, 21.017961], [12.652785, 1.5195, 26.537156]]}, "structure_after_relaxing_A": {"symbols": ["O", "O", "O", "O", "O", "O", "O", "O", "O", "O", "O", "O", "O", "O", "O", "O", "O", "O", "O", "O", "O", "O", "O", "O", "O", "O", "O", "O", "O", "O", "Al", "Al", "Al", "Ga", "Ga", "Ga", "Al", "Al", "Ga", "Ga", "Ga", "Ga", "Ga", "Ga", "Ga", "Ga", "Ga", "Ga", "Ga", "Ga", "O", "O", "O", "O", "O", "O", "O", "O", "O", "O", "O", "O", "O", "O", "O", "O", "O", "O", "O", "O", "O", "O", "O", "O", "O", "O", "O", "O", "O", "O", "Al", "Al", "Al", "Al", "Al", "Al", "Al", "Ga", "Ga", "Ga", "Ga", "Ga", "Ga", "Ga", "Ga", "Ga", "Ga", "Ga", "Ga", "Ga"], "cell": [[12.254, 0.0, 0.0], [0.0, 3.039, 0.0], [5.177855, 0.0, 27.697407]], "positions": [[1.879348, 0.0, 0.616477], [12.714432, 0.0, 6.171281], [11.303238, -0.0, 11.727554], [7.90789, 1.5195, 0.636525], [6.508676, 1.5195, 6.195943], [5.105057, 1.5195, 11.753693], [5.766458, -0.0, 1.437057], [4.363523, 0.0, 7.00001], [2.959581, -0.0, 12.554313], [11.865656, 1.5195, 1.455035], [10.452419, 1.5195, 7.005281], [9.040111, 1.5195, 12.553018], [9.445072, 0.0, 2.382878], [8.038947, 0.0, 7.941129], [6.631656, -0.0, 13.500425], [3.419378, 1.5195, 2.463591], [2.010784, 1.5195, 8.020483], [12.851652, 1.5195, 13.564491], [1.40209, 0.0, 3.180069], [12.247555, 0.0, 8.738175], [7.427429, 1.5195, 3.09836], [6.021717, 1.5195, 8.65882], [5.076793, 0.0, 4.1193], [3.668979, 0.0, 9.679293], [11.240594, 1.5195, 4.114718], [9.834082, 1.5195, 9.674022], [8.979236, 0.0, 4.948254], [7.568487, -0.0, 10.504696], [2.930992, 1.5195, 4.923593], [13.778134, 1.5195, 10.479894], [7.606535, -0.0, 1.739525], [6.202752, 0.0, 7.297798], [4.800492, 0.0, 12.855651], [1.538906, 1.5195, 1.768791], [12.382681, 1.5195, 7.324896], [10.963658, 1.5195, 12.878306], [3.238057, 0.0, 3.824128], [1.829749, 0.0, 9.381506], [9.310358, 1.5195, 3.796269], [7.90382, 1.5195, 9.354408], [10.863144, 0.0, 1.167263], [9.44991, 0.0, 6.71609], [8.038475, -0.0, 12.273424], [4.760687, 1.5195, 1.148711], [3.358152, 1.5195, 6.709906], [14.206397, 1.5195, 12.26451], [12.243757, 0.0, 4.403445], [10.835508, -0.0, 9.961689], [6.081516, 1.5195, 4.40963], [4.675043, 1.5195, 9.969146], [9.844446, -0.0, 17.319304], [8.42646, 0.0, 22.837441], [3.676786, 1.5195, 17.286342], [14.501745, 1.5195, 22.800425], [13.779896, 0.0, 18.085642], [12.35491, -0.0, 23.603728], [7.69655, 1.5195, 18.116823], [6.273875, 1.5195, 23.642733], [5.229212, 0.0, 19.02203], [16.057586, -0.0, 24.538478], [11.37536, 1.5195, 19.061556], [9.956083, 1.5195, 24.584762], [10.830814, 0.0, 14.289314], [9.402588, 0.0, 19.7775], [7.98467, 0.0, 25.294002], [4.618685, 1.5195, 14.215687], [15.452361, 1.5195, 19.738988], [14.023606, 1.5195, 25.254171], [14.50255, 0.0, 15.216202], [13.063402, 0.0, 20.724939], [11.649704, 0.0, 26.250955], [8.435833, 1.5195, 15.22206], [7.019478, 1.5195, 20.751105], [5.583365, 1.5195, 26.272492], [6.186234, -0.0, 16.072664], [4.764307, 0.0, 21.593562], [15.570127, -0.0, 27.099242], [12.350208, 1.5195, 16.015858], [10.915174, 1.5195, 21.531122], [9.508008, 1.5195, 27.058533], [15.634807, 0.0, 18.37957], [14.20637, -0.0, 23.895674], [9.555206, 1.5195, 18.416345], [8.138375, 1.5195, 23.934156], [12.665856, 0.0, 14.917313], [11.221118, 0.0, 20.429185], [9.806333, 0.0, 25.956585], [6.505447, 1.5195, 14.916558], [5.090027, 1.5195, 20.4406], [15.909892, 1.5195, 25.950354], [6.680598, -0.0, 17.835959], [5.25846, 0.0, 23.356679], [12.771238, 1.5195, 17.798354], [11.346311, 1.5195, 23.315695], [9.433356, -0.0, 15.536816], [8.024151, 0.0, 21.051916], [6.593227, -0.0, 26.544509], [3.254409, 1.5195, 15.503214], [14.076077, 1.5195, 21.017961], [12.659867, 1.5195, 26.549137]]}}, "run_times": ["r²SCAN relaxation of a strained layer in the DFT code, 2 runs (20 atoms): 18 to 44 s each on 16 vCPUs (AMD EPYC).", "r²SCAN bands and permittivity of a strained layer in the DFT code, 2 runs (20 atoms): 68 to 69 s each on 16 vCPUs (AMD EPYC).", "r²SCAN, HSE06, dielectric-dependent hybrid and spin–orbit levels of a strained layer in the DFT code, 2 runs (20 atoms): 55 to 65 s each on 16 vCPUs (AMD EPYC).", "r²SCAN relaxation of the superlattice (100 atoms): 57 s on 16 vCPUs (AMD EPYC)."]}